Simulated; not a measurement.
{"formula": "La4N3", "space_group": "R-3m", "property": "plasma frequency and Fermi velocity", "method": {"name": "r²SCAN+rVV10", "program": "The DFT code and BoltzTraP2 26.3.1", "known_error": "In our tests on 28 metals, its plasma frequencies missed the measured ones by 13% in the median and were mostly too high, most of all in the magnets Fe and FeSn, at 1.7 and 2.6 times the measured."}, "notes": ["BoltzTraP2 interpolated the bands from 420 irreducible k-points. The sums over the Fermi surface are at 300 K, without spin–orbit coupling. The plasma frequency is Drude's, unscreened. All electrons are taken to have one mean free path λ, which isn't calculated. Correlations that make electrons heavier are left out.", "These are the figures of the magnetic order that is given, and can change much with that order."], "caution": "The crystal's structure or ground state is in some doubt; see the notes after the results.", "values": {"plasma_frequency_eV": 2.85, "rms_fermi_velocity_1e5_m_per_s": 4.45, "resistivity_times_mean_free_path_1e-16_ohm_m2": 28.2, "lowest_plasma_frequency_eV": 2.54, "highest_plasma_frequency_eV": 3.0, "resistivity_times_mean_free_path_along_best_axis_1e-16_ohm_m2": 25.9, "resistivity_times_mean_free_path_along_worst_axis_1e-16_ohm_m2": 34.3, "spin_polarisation_of_current_percent": -28}, "structure": {"cell": {"a": 3.724, "c": 38.005}, "sites": [["La", "6c", 0, 0, 0.1163], ["La", "6c", 0, 0, 0.3719], ["N", "3a", 0, 0, 0], ["N", "6c", 0, 0, 0.2484]], "relaxed_in": "r²SCAN+rVV10", "starting_structure": "a calculated one, made by putting other elements into a structure from the Materials Project or the Crystallography Open Database and relaxing it with the learned potential PET-OMat"}, "ground_state": {"method": "r²SCAN+rVV10", "program": "dft", "energy_above_hull_meV_per_atom": 0, "magnetic_order": "ferromagnetic", "kind_of_order_is_decided_in_this_method": false}, "notes_on_the_results": {"notes": ["The plasma frequency is 3.00 eV in the ab plane and 2.54 along c, with a root mean square of 2.85.", "The resistivity times λ is 25.9 × 10⁻¹⁶ Ω m² in the ab plane and 34.3 along c, with a harmonic mean of 28.2.", "The mean plasma frequency is 1.71 eV for the majority spin and 2.28 eV for the minority spin, which add in squares. In these sums the two spins have 0.12 and 0.22 states per eV and atom, with root-mean-square velocities of 4.53 and 4.40 × 10⁵ m/s. With one relaxation time, the current's spin polarisation is 28%, in favour of the minority spin.", "The remaining notes are on the crystal's structure and ground state.", "The magnetic order is undecided, since no order with opposed spins was tried. DFT often gives a metal weak moments that the real one lacks, so this one's may not be real."]}, "run_times": {"this_property": ["r²SCAN+rVV10 single point with band energies, 5 runs (7 atoms, 675 k-points, spin-polarised): from 17 s (bands at 72 k-points) to 33 s (bands at 420 k-points) on 16 vCPUs (AMD EPYC), summing to 2.1 min.", "BoltzTraP2, band interpolation and Boltzmann transport, 3 runs (7 atoms, 7 bands): from 5 s (72 irreducible k-points) to 5 s (420 irreducible k-points) on 4 vCPUs (Intel Xeon), summing to 15 s.", "Together these used 35 vCPU-minutes."]}}